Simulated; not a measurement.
{"formula": "CaHfSiO5", "space_group": "C2/c", "property": "surface energy and band edges", "of": {"face": "(1 0 0)", "termination": "O, with O at 0.43 Å and CaHfSiO at 1.08 Å beneath it as cut"}, "method": {"name": "r²SCAN on a slab, with HSE06 for the band edges that are marked so", "program": "dft", "known_error": "In our tests on ten faces, ionisation energies were on average 0.4 eV off in HSE06 and 0.8 in r²SCAN, and up to 1.1 and 1.7 too low (MgO), and seven faces' affinities 0.3 and 0.4 eV off on average, and up to 0.9 and 1.2; the surface energy is untested."}, "notes": ["The band edges are the crystal's own, and leave out the face's states in the gap.", "The cut breaks 6.1 Ca–O (2.48 Å) and 6.1 Hf–O (2.10 Å) bonds per nm², for the two new faces together.", "The slab is bare and stoichiometric. A learned potential (PET-OMat) chose its cut and starting positions, from which r²SCAN relaxed it, with its middle held. A reconstruction may have been missed.", "The values leave out spin–orbit coupling.", "The remaining notes are on the crystal's structure and ground state.", "The gap in r²SCAN is typically 20 to 30% too narrow, by our tests."], "values": {"surface_energy_J_per_m2": 0.93, "ionisation_energy_eV": 7.27, "electron_affinity_eV": 1.68, "ionisation_energy_hse06_eV": 8.04, "electron_affinity_hse06_eV": 1.33, "gap_at_face_eV": 4.85, "filled_surface_states_above_valence_top_eV": 0.58, "empty_surface_states_below_conduction_bottom_eV": 0.16, "tensile_surface_stress_averaged_over_directions_N_per_m": 2.3, "outer_atoms_move_out_from_slab_middle_A": {"O": -0.09}}, "structure": {"cell": {"a": 6.738, "b": 8.904, "c": 7.367, "beta": 113.47}, "sites": [["Ca", "4e", 0, 0.3342, 0.25], ["Hf", "4a", 0, 0, 0], ["Si", "4e", 0, 0.6795, 0.25], ["O", "4e", 0, 0.0867, 0.25], ["O", "8f", 0.1064, 0.2141, 0.6302], ["O", "8f", 0.1753, 0.4345, 0.907]], "relaxed_in": "r²SCAN", "starting_structure": "a calculated one from the Alexandria database", "slab": {"atoms": 96, "thickness_A": 18.5, "surface_cell": {"a": 7.37, "b": 8.9, "gamma": 90.0}}}, "ground_state": {"method": "r²SCAN", "program": "dft", "energy_above_hull_meV_per_atom": 7, "magnetic_order": "none"}, "run_times": {"this_property": ["The learned potential PET-OMat, first guess at the structure, which DFT may not use (16 atoms): 9 s on 4 vCPUs (AMD EPYC).", "The learned potential PET-OMat, screening and relaxations of candidate slabs, 3 runs (at most 128 atoms): from 2.9 min (1 face) to 20 min (15 faces) on 16 vCPUs, summing to 28 min.", "r²SCAN relaxation in a fixed cell, 8 runs (cell with vacuum): from 17 s (48 atoms, 9 k-points, 7 steps) to 65 s (80 atoms, 9 k-points, 8 steps) on 16 vCPUs (AMD EPYC), summing to 4.8 min.", "r²SCAN single point, 11 runs (cell with vacuum): from 9 s (48 atoms, 6 k-points) to 40 s (80 atoms, 12 k-points) on 16 vCPUs (AMD EPYC), summing to 4.3 min.", "r²SCAN single point, 3 runs (16 atoms): from 13 s (72 k-points) to 15 s (60 k-points) on 4 vCPUs, summing to 42 s.", "r²SCAN single point with band energies, 4 runs (cell with vacuum): from 58 s (64 atoms, 12 k-points, bands at 29 k-points) to 2.2 min (80 atoms, 12 k-points, bands at 29 k-points) on 16 vCPUs (AMD EPYC), summing to 5.3 min.", "r²SCAN single point with band energies, 2 runs (16 atoms, bands at 1 k-point): 7 s (30 k-points) and 8 s (45 k-points) on 4 vCPUs (AMD EPYC).", "HSE06 single point with band energies (16 atoms, 30 k-points, bands at 4 k-points): 15 s on 16 vCPUs (AMD EPYC).", "HSE06 single point, 2 runs (cell with vacuum): 55 s (48 atoms, 6 k-points) and 71 s (64 atoms, 4 k-points) on 16 vCPUs (AMD EPYC).", "Together these used 12 vCPU-hours.", "These runs were for 4 cuts of its faces together."]}}